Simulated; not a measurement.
{"formula": "Sc2FeRu5B2", "space_group": "P4/mbm", "property": "magnetic ground state among collinear orders", "method": {"name": "r²SCAN", "program": "dft", "known_error": "On metals of V to Ni other than oxides and halides in our tests, it told rightly whether a magnet has a net moment or is an antiferromagnet in 82 of 96, made strong magnets' net moments 14% too large on average, and gave moments to 13 of 22 that have no magnetic order. Its competing phases and elements may have used any of our builds. Put on one zero, their energies agreed within 0.13 meV per atom in nine of ten, but about one magnetic run in fifty ended in another state."}, "notes": ["The moments are spins alone, and a site's is that within a sphere whose radius is about 0.4 of its atom's shortest bond.", "A label such as Ru2 counts that element's sites, in the structure's order.", "Plain r²SCAN's moments in the antiferromagnetic metals that we tested were about right where the measured ones are large, but 1 to 2 μB too high where those are about 2 μB or less. Plain r²SCAN also gives moments, small or large, to many metals that have no magnetic order."], "caution": "Some of these results are doubtful; see the notes after them.", "structure": {"cell": {"a": 9.271, "c": 3.001}, "sites": [["Sc", "4g", 0.1744, 0.6744, 0], ["Fe", "2a", 0, 0, 0], ["Ru", "2c", 0, 0.5, 0.5], ["Ru", "8j", 0.0708, 0.2125, 0.5], ["B", "4g", 0.3755, 0.8755, 0]], "relaxed_in": "r²SCAN", "starting_structure": "a calculated one from the Alexandria database"}, "values": {"magnetic_order": "antiferromagnetic", "kind_of_order_is_decided_in_this_method": true, "net_moment_μB_per_formula_unit": 0.0, "site_moments_μB": {"Fe": [2.92, -2.92], "Ru2": [0.1, -0.1, 0.0]}, "list_of_orders": [{"order": "the ground state's order (spins opposed in half of the Fe–Fe pairs at 3.01 Å and all at 6.55 Å)", "energy_meV_per_magnetic_atom": -42}, {"order": "spins opposed in none of the Fe–Fe pairs at 3.01 Å and all at 6.55 Å", "energy_meV_per_magnetic_atom": -36}, {"order": "spins opposed in half of the Fe–Fe pairs at 3.01 Å and none at 6.55 Å", "energy_meV_per_magnetic_atom": -24}, {"order": "spins opposed in none of the Fe–Fe pairs at 3.01 Å and half at 6.55 Å", "energy_meV_per_magnetic_atom": -21}, {"order": "parallel spins", "energy_meV_per_magnetic_atom": 0}, {"order": "spins opposed in all of the Fe–Fe pairs at 3.01 Å and half at 6.55 Å", "energy_meV_per_magnetic_atom": 59}]}, "ground_state": {"method": "r²SCAN", "program": "dft", "energy_above_hull_meV_per_atom": 0}, "notes_on_the_results": {"notes": ["By their coarse meshes of k-points, the list's energies can be several meV off.", "Spins are opposed in half of the Fe–Fe pairs at 3.00 Å.", "This is the lowest state found from nine collinear starts. The list's distances and energies, per Fe, are from rougher runs with fewer k-points, on the structure relaxed from parallel spins. With the two compared states relaxed and with the full k-points, this state lies 38 meV per Fe below parallel spins. The list leaves out further states, from +60 up.", "By our own fit to the orders' energies, the couplings compete. So a non-collinear order, which this search leaves out, is likely to be lower."]}}